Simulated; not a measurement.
{"formula": "Dy2CdTe4", "space_group": "Fd-3m", "property": "electric field gradients and quadrupole couplings", "method": {"name": "r²SCAN+rVV10", "program": "our DFT code", "known_error": "In our tests on 74 crystals, 83 quadrupole couplings of various elements lay typically 10% from the measured ones, and within 25% four times in five, though small ones can be far off."}, "notes": ["The gradients are for atoms at rest. Vzz is the tensor's principal value of largest size.", "Spin–orbit coupling is left out, which can move the gradients at and beside Te. In our tests it moved some heavy elements' by next to nothing, and Bi's in Bi₂Se₃ by over half.", "The remaining notes are on the crystal's structure and ground state.", "Dy is calculated as trivalent, with its 4f electrons held in the core, so their moment and levels are left out. Its PAW file is pslibrary's, regenerated with an added f projector that was set by agreement with VASP.", "The ground state leaves out spin–orbit coupling, which may narrow or close its gap.", "Without spin–orbit coupling, a narrow gap in r²SCAN+rVV10 of a compound of Sb, Te, Hg or Tl can be too wide as well as too narrow."], "caution": "The crystal's structure or ground state is in some doubt; see the notes after the results.", "values": {"sites": {"Dy": {"Vzz_1e21_V_per_m2": null}, "Cd": {"Vzz_1e21_V_per_m2": 0.0}, "Te": {"Vzz_1e21_V_per_m2": 19.1, "asymmetry": 0.0, "Vzz_axis": "along ⟨111⟩ (towards a neighbouring Cd)"}}}, "structure": {"origin_choice": 2, "cell": {"a": 12.503}, "sites": [["Dy", "16c", 0, 0, 0], ["Cd", "8b", 0.375, 0.375, 0.375], ["Te", "32e", 0.2447, 0.2447, 0.2447]], "relaxed_in": "r²SCAN+rVV10", "starting_structure": "a calculated one from the Materials Project"}, "ground_state": {"method": "r²SCAN+rVV10", "program": "our DFT code", "energy_above_hull_meV_per_atom": 22, "magnetic_order_without_4f_moments": "none"}, "notes_on_the_results": {"notes": ["In 10²¹ V/m², Vzz comes out as +2.07 (asymmetry 0.00) at Dy. That isn't given as a value, since the 4f electrons are frozen as a round shell, which leaves out their own gradient.", "Among the atoms of Te, Vzz lies along 4 different directions.", "By Löwdin's projections, Te's p orbital along the axis of Vzz holds 1.55 electrons, and the two across it 1.61 each on average. These counts move charge from anions to cations, so they compare only between sites with like neighbours, and to about 0.03 electron. In our tests an imbalance of under 0.2 electron followed the gradient poorly.", "The remaining notes are on the crystal's structure and ground state.", "A further run in VASP shows that spin–orbit coupling may open, close or invert a gap in the ground state."]}, "run_times": {"this_property": ["Our DFT code, r²SCAN+rVV10 single point with electric field gradients (14 atoms, 5×5×5 k-mesh): 30 s on 4 vCPUs (AMD EPYC).", "Our DFT code, r²SCAN+rVV10 single point (14 atoms, 5×5×5 k-mesh): 33 s on 4 vCPUs (AMD EPYC).", "Together these used 4.2 vCPU-minutes."]}}